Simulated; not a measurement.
{"formula": "Hf6MnSb2", "space_group": "P-62m", "property": "magnetocrystalline anisotropy and orbital moments", "method": {"name": "r²SCAN with spin–orbit coupling, in the projected form, by second variation, summed by tetrahedra", "program": "dft", "known_error": "On 20 ferromagnetic metals in our tests, given their measured structures and orders, it had the measured easy direction for 16 and the anisotropy constant within a factor of two for 10, but another order can reverse its sign. r²SCAN has no unique form for spins that can tilt. On 60 random magnets with small cells, in the DFT code but with smearing, older PAW data and coarser k-meshes, the spin–orbit part in its multicollinear form, which we trust less, differed from the projected form's by a median of 21%, and had the other sign for 6. In the projected form, second variation came within 10% of self-consistent runs for 56 of the 58 of those that had both."}, "notes": ["With so heavy an element, second variation can be a third off a self-consistent result.", "The anisotropy is for 0 K, and includes the dipolar energy. We haven't tested the orbital moments against measurements.", "An element's sites are numbered as they come in the structure.", "The remaining notes are on the crystal's structure and ground state.", "r²SCAN can give a metal moments that are too large, or that the real one lacks, and can choose the wrong order."], "structure": {"cell": {"a": 7.664, "c": 3.696}, "sites": [["Hf", "3f", 0.3961, 0, 0], ["Hf", "3g", 0.7583, 0, 0.5], ["Mn", "1a", 0, 0, 0], ["Sb", "2d", "1/3", "2/3", 0.5]], "relaxed_in": "r²SCAN", "starting_structure": "a calculated one from the Open Quantum Materials Database"}, "values": {"anisotropy_constant_MJ_per_m3": 2.08, "anisotropy_energy_meV_per_magnetic_atom": 2.4, "easy_axis": "c", "hard_axis": "b", "direction_is_clear_of_the_k_point_error": true, "orbital_moments_μB": {"spins along c": {"Hf1": -0.001, "Hf2": -0.021, "Mn": -0.044}, "spins along [210]": {"Hf1": -0.01, "Hf2": -0.012, "Mn": -0.046}}}, "ground_state": {"method": "r²SCAN", "program": "dft", "energy_above_hull_meV_per_atom": 0, "magnetic_order": "antiferromagnetic"}, "notes_on_the_results": {"notes": ["In the calculated order, spins are parallel out to 7.39 Å, and opposed in 2/3 of the Mn–Mn pairs at 7.66 Å and in 2/3 at 8.51 Å. The real crystal's pattern can be another.", "Spin–orbit coupling is added to the collinear state by second variation. In r²SCAN the spin moments within atomic spheres are Hf2 ±0.04, Mn ±2.66 μB.", "The easiest direction is c. Spins along [210] cost 2.44 meV per magnetic atom more, and along b, the hardest, 3.04. The barrier between the first two is K = 2.08 MJ/m³, to within about 0.18 from the k-points and how they are summed. The order has less symmetry than the crystal, and this is for the domain whose spins are reversed by the shortest step along [110] and kept by that along b.", "In meV per magnetic atom, the energy along [210] less that along c is made of +2.85 from spin–orbit coupling in second variation with smearing, −0.43 from removing the smearing and +0.03 from the dipolar fields between the atoms (without a sample's shape). Half the change in each element's spin–orbit energy is Hf +2.42, Mn +0.20, Sb +0.01. That splits what two elements cause together equally between them, and would add up to the first part if second order were exact.", "Orbital moments are means over a site's atoms, projected on orthogonalised (Löwdin) atomic orbitals, in second variation, and positive where parallel to the atom's spin.", "The dipolar part is summed over the spin density of the run without spin–orbit coupling. It leaves out each atom's field on itself, taking an atom to be all the points that lie nearest to it. With touching spheres as the atoms, it would be +0.02 meV per magnetic atom, in place of +0.03.", "In its projected form, r²SCAN sees the spin density only along the direction that is being tested, so a tilt of the spins away from that direction has no exchange field.", "The finest k-mesh has 4,050 points. The directions' energies are summed on it by tetrahedra, which have no smearing but converge more slowly with the k-mesh. The density, the spin and orbital moments and the elements' shares have a Gaussian smearing of 0.1 eV. The PAW data and the cutoff, of 528 eV, are the defaults of the DFT code."]}, "run_times": {"this_property": ["r²SCAN single point (18 atoms, 150 k-points, spin-polarised): 32 s on 16 vCPUs (Intel Xeon).", "NumPy and SciPy, dipolar sum over the spin density: 5 s on 16 vCPUs (Intel Xeon).", "r²SCAN single point with force-theorem magnetic anisotropy, continued from the converged state, 2 runs (18 atoms, 150 k-points, spin-polarised): 12 min (1,200-point k-mesh for the non-self-consistent bands) and 29 min (4,050-point k-mesh for the non-self-consistent bands) on 16 vCPUs (Intel Xeon).", "Together these used 11 vCPU-hours."]}}